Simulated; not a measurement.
{"formula": "Cu2SiS3", "space_group": "Cmc2_1", "property": "core-level binding energy in X-ray photoemission", "of": {"line": "Si 2p3/2"}, "method": {"name": "HSE06 without the valence electrons' spin–orbit coupling, with a core electron taken out of one atom in a supercell of 48 atoms, and the valence electrons relaxed (ΔSCF)", "program": "dft", "known_error": "In our tests without moments, this calculation in HSE06 missed 25 measured lines of B to Ti by 0.45 eV on average, mostly on the low side."}, "notes": ["The hole leaves the supercell charged. The DFT code adds 0.27 eV for its periodic images, with the electrons' permittivity of 7.5 to 8.3 that it gives in r²SCAN.", "Counted from the valence band's top, an energy tells as much of that top as of the atom's charge, and a spectrum that is counted from the Fermi level would lie higher.", "The energies are the calculation's own, with no measured line to set their scale. In the supercell, the DFT code's search for a lower state of the electrons was off. Satellites, vibrations and surfaces are left out.", "The remaining notes are on the crystal's structure and ground state.", "r²SCAN puts Cu's and Ag's filled d levels too high, so such a compound's gap is typically 0.6 to 1.1 eV too narrow, and can close."], "values": {"binding_energy_from_the_valence_band_top_eV": 100.96, "counted_from": "the valence band's top"}, "structure": {"cell": {"a": 10.912, "b": 6.351, "c": 6.043}, "sites": [["Cu", "8b", 0.1614, 0.1638, 0], ["Si", "4a", 0, 0.3309, 0.471], ["S", "4a", 0, 0.3448, 0.8429], ["S", "8b", 0.1616, 0.177, 0.375]], "relaxed_in": "r²SCAN", "starting_structure": "a calculated one from the Materials Project"}, "ground_state": {"method": "r²SCAN", "program": "dft", "energy_above_hull_meV_per_atom": 8, "magnetic_order": "none"}, "notes_on_the_results": {"notes": ["The same calculation in plain r²SCAN gives 103.04 eV. Part of that difference is the core's own, and alike in all of the element's crystals.", "The energies include +0.14 eV, by which a finer search of the k-points moves their zero in the ground state's own functional."]}, "run_times": {"this_property": ["HSE06 single point (12 atoms, 32 k-points): 19 s on 16 vCPUs (AMD EPYC).", "r²SCAN DFPT permittivity and Born charges with their ground state (12 atoms, 96 k-points, further k-points of its own for the field's response): 28 s on 16 vCPUs (AMD EPYC).", "pydefect, image-charge correction: 2 s on 4 vCPUs (AMD EPYC).", "HSE06 ΔSCF core-level binding energy from a ground state and a spin-polarised core-hole run (48 atoms, 8 k-points): 16 min on 32 vCPUs (AMD EPYC).", "r²SCAN single point (12 atoms, 32 k-points): 10 s on 4 vCPUs (AMD EPYC).", "r²SCAN ΔSCF core-level binding energy from a ground state and a spin-polarised core-hole run (48 atoms, 8 k-points): 61 s on 16 vCPUs (AMD EPYC).", "Together these used 8.9 vCPU-hours."]}}